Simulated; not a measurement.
{"material": "monolayer PdSe₂ on Sb(0001)", "family": "contacts to monolayer semiconductors", "design": {"channel": "PdSe2", "contact": "Sb", "face": null}, "system": "monolayer PdSe₂ on Sb(0001)", "channel": "PdSe₂", "contact": "Sb", "contact_structure": "arsenic type", "contact_face": "(0001)", "method": "One unstrained sheet on a slab of the contact, relaxed in r²SCAN+rVV10 by our DFT code, with 0.1 eV of Gaussian smearing, from a structure that the learned potential PET-MAD had chosen and relaxed. The free sheet's HSE06 band edges, with spin–orbit shifts from r²SCAN in VASP, are placed by the electrostatic potential at the sheet's innermost atoms. The values are the cells' weighted mean.", "check_against_measurements": {"summary": "Against published spectra of 18 monolayers on clean conductors (such as those of Bruix et al.), hole barriers were 0.20 eV off (root mean square, and 0.64 at worst), and the change from one channel to another 0.13 eV off, while three monolayer transistors' electron barriers (Xing et al. and Liu et al.) were 0.16 to 0.63 eV under the calculated ones. The change from one contact to another is much less sure: in those spectra it was 0.23 eV off, no better than predicting no change (0.20), and in devices, mostly of thicker flakes that were calculated as one sheet, it was 0.34 eV off against 0.42, a gain that rests on one laboratory's series, with only 5 of 14 large calculated changes measured at half their size or more. One more measured contact gave no result, as its relaxation didn't settle. A later comparison, with one spectrum each of MoSSe, WSSe, PtTe₂, phosphorene, arsenene and PbI₂ (such as that of Sakano et al.), was worse: their hole barriers were 0.38 eV off (0.73 for phosphorene), and a change of channel 0.41 eV, against 0.73 for predicting none. Beyond those, only the dichalcogenides of Mo and W, PtSe₂, InSe and GaSe were compared. The other properties, the metallic compounds and most of the other contacts weren't.", "properties": {"electron barrier": {"bar": "missed, with an error of 0.23 eV in a change of contact in spectra, against 0.20 for predicting no change, though it met the bar in devices and, over all the spectra, for a change of channel", "least_change_taken_as_resolved": "0.45 eV"}, "hole barrier": {"bar": "missed, with an error of 0.23 eV in a change of contact in spectra, against 0.20 for predicting no change, though it met the bar in devices and, over all the spectra, for a change of channel", "least_change_taken_as_resolved": "0.45 eV"}}, "failed": {"a barrier's change between two contacts, against spectra": "an error in a change of 0.23 eV, against a bar of 0.40 and 0.20 for predicting no change, though it beat that against devices"}}, "limits": "This is an ideal, clean and static contact to an undoped sheet, unlike a metal that is evaporated straight onto one. The free sheet's edges are moved rigidly, which leaves out the contact's screening of the gap and the mixing of their states. Barriers read from transistors can be far lower. Only pure Fe, Co and Ni have spin, and no charge density wave is looked for. The sheet can shift one thin slab's work function by up to about 0.3 eV.", "caution": "Some of these results are doubtful; see the notes after them.", "definitions": "The electron barrier is the sheet's conduction edge less the Fermi level, and the hole barrier the Fermi level less its valence edge. The spacing is between the two facing planes of atoms. The work of separation parts the two without letting either relax.", "free_sheet": {"structure": "pentagonal", "lattice_A": [5.642, 5.847], "ionisation_energy_eV": 5.971, "electron_affinity_eV": 3.726}, "values": {"electron_barrier_eV": 0.787, "hole_barrier_eV": 1.458, "work_function_of_slab_underside_eV": 4.422, "vacuum_level_change_on_adding_sheet_eV": 0.151, "rigid_work_of_separation_J_per_m2": 0.308, "spacing_between_outer_planes_A": 2.983}, "cells": [{"contact_thickness": "6 planes", "contact_strains": [0.0418, -0.0239], "area_A2": 197.9, "weight": 0.5, "values": {"electron_barrier_eV": 0.78, "hole_barrier_eV": 1.465, "work_function_of_slab_underside_eV": 4.416, "vacuum_level_change_on_adding_sheet_eV": 0.151, "rigid_work_of_separation_J_per_m2": 0.305, "spacing_between_outer_planes_A": 2.988}, "largest_force_eV_per_A": 0.007, "structure_from_learned_potential": {"cell_A": [[11.283, 5.847, 0.0], [-11.283, 11.693, 0.0], [0.0, 0.0, 27.952]], "symbols": ["Se", "Se", "Pd", "Pd", "Se", "Se", "Se", "Se", "Pd", "Pd", "Se", "Se", "Se", "Se", "Pd", "Pd", "Se", "Se", "Se", "Se", "Pd", "Pd", "Se", "Se", "Se", "Se", "Pd", "Pd", "Se", "Se", "Se", "Se", "Pd", "Pd", "Se", "Se", "Sb", "Sb", "Sb", "Sb", "Sb", "Sb", "Sb", "Sb", "Sb", "Sb", "Sb", "Sb", "Sb", "Sb", "Sb", "Sb", "Sb", "Sb", "Sb", "Sb", "Sb", "Sb", "Sb", "Sb", "Sb", "Sb", "Sb", "Sb", "Sb", "Sb", "Sb", "Sb", "Sb", "Sb", "Sb", "Sb", "Sb", "Sb", "Sb", "Sb", "Sb", "Sb", "Sb", "Sb", "Sb", "Sb", "Sb", "Sb", "Sb", "Sb", "Sb", "Sb", "Sb", "Sb", "Sb", "Sb", "Sb", "Sb", "Sb", "Sb", "Sb", "Sb", "Sb", "Sb", "Sb", "Sb", "Sb", "Sb", "Sb", "Sb", "Sb", "Sb"], "positions_A": [[3.427, 10.981, 20.534], [5.016, 13.879, 20.348], [5.658, 11.616, 19.766], [8.476, 14.535, 19.883], [6.342, 15.231, 18.9], [7.972, 12.222, 19.236], [3.43, 16.706, 20.43], [5.015, 19.632, 20.639], [5.642, 17.45, 19.721], [8.45, 20.409, 19.938], [6.22, 21.061, 19.154], [7.894, 18.192, 19.156], [9.017, 5.08, 20.782], [10.649, 7.95, 20.924], [11.228, 5.77, 19.98], [14.07, 8.682, 19.948], [11.794, 9.364, 19.396], [13.399, 6.489, 19.127], [9.01, 10.904, 20.952], [10.619, 13.867, 20.873], [11.228, 11.611, 20.156], [14.09, 14.538, 19.953], [11.84, 15.193, 19.33], [13.411, 12.281, 19.306], [9.026, 16.784, 20.692], [10.694, 19.73, 20.653], [11.24, 17.47, 19.906], [14.074, 20.382, 19.529], [11.771, 21.107, 19.051], [13.419, 18.088, 18.974], [14.72, 10.906, 20.721], [16.318, 13.854, 20.685], [16.914, 11.62, 19.89], [19.748, 14.522, 20.066], [17.57, 15.196, 19.179], [19.174, 12.302, 19.203], [-0.003, -0.122, 16.194], [3.81, 1.836, 16.214], [0.018, 4.295, 16.154], [-3.792, 6.721, 16.085], [-7.562, 9.112, 16.309], [7.58, 3.79, 16.151], [3.826, 6.187, 16.168], [-0.022, 8.57, 16.113], [-3.755, 11.014, 16.115], [7.558, 8.139, 16.147], [3.77, 10.548, 16.228], [0.008, 12.987, 16.217], [-2.478, 13.201, 14.693], [1.257, 15.153, 14.739], [8.824, 5.919, 14.641], [5.05, 8.346, 14.677], [1.268, 10.752, 14.714], [-6.304, 11.237, 14.729], [1.297, 2.017, 14.724], [-2.492, 4.458, 14.652], [-6.347, 6.896, 14.721], [5.075, 3.947, 14.674], [1.325, 6.375, 14.644], [-2.509, 8.817, 14.575], [-1.254, 15.428, 12.35], [-8.776, 11.531, 12.35], [-1.254, 2.274, 12.35], [6.268, 10.556, 12.35], [2.507, 12.992, 12.35], [-5.015, 13.48, 12.35], [2.507, 4.222, 12.35], [-1.254, 6.659, 12.35], [-5.015, 9.095, 12.35], [6.268, 6.171, 12.35], [2.507, 8.607, 12.35], [-1.254, 11.044, 12.35], [-3.761, 11.206, 10.862], [0.0, 13.155, 10.862], [-3.761, 15.591, 10.862], [3.761, 6.334, 10.862], [0.0, 8.77, 10.862], [-7.522, 9.257, 10.862], [0.0, 17.54, 10.862], [7.522, 8.283, 10.862], [3.761, 10.719, 10.862], [-7.522, 13.642, 10.862], [0.0, 4.385, 10.862], [-3.761, 6.821, 10.862], [-2.507, 13.317, 8.486], [1.254, 15.266, 8.486], [8.776, 6.009, 8.486], [5.015, 8.445, 8.486], [1.254, 10.881, 8.486], [-6.268, 11.368, 8.486], [1.254, 2.111, 8.486], [-2.507, 4.547, 8.486], [-6.268, 6.983, 8.486], [5.015, 4.06, 8.486], [1.254, 6.496, 8.486], [-2.507, 8.932, 8.486], [-5.015, 9.095, 7.0], [-1.254, 11.044, 7.0], [-5.015, 13.48, 7.0], [2.507, 4.222, 7.0], [-1.254, 6.659, 7.0], [2.507, 12.992, 7.0], [-1.254, 15.428, 7.0], [6.268, 6.171, 7.0], [2.507, 8.607, 7.0], [-8.776, 11.531, 7.0], [-1.254, 2.274, 7.0], [6.268, 10.556, 7.0]]}, "structure_after_dft": {"cell_A": [[11.283, 5.847, 0.0], [-11.283, 11.693, 0.0], [0.0, 0.0, 27.952]], "symbols": ["Se", "Se", "Pd", "Pd", "Se", "Se", "Se", "Se", "Pd", "Pd", "Se", "Se", "Se", "Se", "Pd", "Pd", "Se", "Se", "Se", "Se", "Pd", "Pd", "Se", "Se", "Se", "Se", "Pd", "Pd", "Se", "Se", "Se", "Se", "Pd", "Pd", "Se", "Se", "Sb", "Sb", "Sb", "Sb", "Sb", "Sb", "Sb", "Sb", "Sb", "Sb", "Sb", "Sb", "Sb", "Sb", "Sb", "Sb", "Sb", "Sb", "Sb", "Sb", "Sb", "Sb", "Sb", "Sb", "Sb", "Sb", "Sb", "Sb", "Sb", "Sb", "Sb", "Sb", "Sb", "Sb", "Sb", "Sb", "Sb", "Sb", "Sb", "Sb", "Sb", "Sb", "Sb", "Sb", "Sb", "Sb", "Sb", "Sb", "Sb", "Sb", "Sb", "Sb", "Sb", "Sb", "Sb", "Sb", "Sb", "Sb", "Sb", "Sb", "Sb", "Sb", "Sb", "Sb", "Sb", "Sb", "Sb", "Sb", "Sb", "Sb", "Sb", "Sb"], "positions_A": [[3.456, 10.954, 20.506], [5.012, 13.867, 20.338], [5.659, 11.62, 19.701], [8.457, 14.538, 19.84], [6.32, 15.25, 18.854], [7.983, 12.231, 19.162], [3.45, 16.699, 20.448], [4.994, 19.63, 20.608], [5.637, 17.461, 19.687], [8.442, 20.408, 19.956], [6.236, 21.044, 19.091], [7.899, 18.208, 19.145], [8.985, 5.079, 20.79], [10.619, 7.939, 20.951], [11.208, 5.765, 20.025], [14.058, 8.682, 19.91], [11.768, 9.36, 19.401], [13.37, 6.482, 19.162], [8.993, 10.892, 20.946], [10.581, 13.856, 20.852], [11.205, 11.609, 20.15], [14.078, 14.543, 19.882], [11.816, 15.222, 19.32], [13.356, 12.303, 19.251], [9.002, 16.766, 20.694], [10.657, 19.711, 20.724], [11.22, 17.476, 19.951], [14.064, 20.38, 19.584], [11.758, 21.103, 19.124], [13.387, 18.116, 19.004], [14.739, 10.908, 20.615], [16.305, 13.828, 20.544], [16.912, 11.614, 19.74], [19.743, 14.526, 20.041], [17.598, 15.228, 19.099], [19.202, 12.309, 19.14], [-0.006, -0.122, 16.186], [3.839, 1.828, 16.229], [0.051, 4.28, 16.112], [-3.795, 6.718, 16.058], [-7.563, 9.108, 16.291], [7.61, 3.783, 16.119], [3.854, 6.161, 16.167], [-0.025, 8.514, 16.076], [-3.73, 10.966, 16.088], [7.578, 8.106, 16.1], [3.783, 10.509, 16.244], [0.004, 12.96, 16.227], [-2.465, 13.164, 14.676], [1.258, 15.13, 14.739], [8.851, 5.9, 14.583], [5.054, 8.324, 14.654], [1.283, 10.718, 14.723], [-6.292, 11.222, 14.715], [1.336, 1.987, 14.705], [-2.477, 4.442, 14.636], [-6.367, 6.866, 14.71], [5.092, 3.922, 14.653], [1.371, 6.349, 14.595], [-2.492, 8.788, 14.519], [-1.254, 15.428, 12.348], [-8.776, 11.531, 12.348], [-1.254, 2.274, 12.348], [6.268, 10.556, 12.348], [2.507, 12.992, 12.348], [-5.015, 13.48, 12.348], [2.507, 4.222, 12.348], [-1.254, 6.659, 12.348], [-5.015, 9.095, 12.348], [6.268, 6.171, 12.348], [2.507, 8.607, 12.348], [-1.254, 11.044, 12.348], [-3.761, 11.206, 10.863], [0.0, 13.155, 10.863], [-3.761, 15.591, 10.863], [3.761, 6.334, 10.863], [0.0, 8.77, 10.863], [-7.522, 9.257, 10.863], [0.0, 17.54, 10.863], [7.522, 8.283, 10.863], [3.761, 10.719, 10.863], [-7.522, 13.642, 10.863], [0.0, 4.385, 10.863], [-3.761, 6.821, 10.863], [-2.507, 13.317, 8.555], [1.254, 15.266, 8.555], [8.776, 6.009, 8.555], [5.015, 8.445, 8.555], [1.254, 10.881, 8.555], [-6.268, 11.368, 8.555], [1.254, 2.111, 8.555], [-2.507, 4.547, 8.555], [-6.268, 6.983, 8.555], [5.015, 4.06, 8.555], [1.254, 6.496, 8.555], [-2.507, 8.932, 8.555], [-5.015, 9.095, 7.055], [-1.254, 11.044, 7.055], [-5.015, 13.48, 7.055], [2.507, 4.222, 7.055], [-1.254, 6.659, 7.055], [2.507, 12.992, 7.055], [-1.254, 15.428, 7.055], [6.268, 6.171, 7.055], [2.507, 8.607, 7.055], [-8.776, 11.531, 7.055], [-1.254, 2.274, 7.055], [6.268, 10.556, 7.055]]}}, {"contact_thickness": "8 planes", "contact_strains": [0.0418, -0.0239], "area_A2": 197.9, "weight": 0.5, "values": {"electron_barrier_eV": 0.793, "hole_barrier_eV": 1.452, "work_function_of_slab_underside_eV": 4.428, "vacuum_level_change_on_adding_sheet_eV": 0.152, "rigid_work_of_separation_J_per_m2": 0.31, "spacing_between_outer_planes_A": 2.979}, "largest_force_eV_per_A": 0.007, "structure_from_learned_potential": {"cell_A": [[11.283, 5.847, 0.0], [-11.283, 11.693, 0.0], [0.0, 0.0, 31.813]], "symbols": ["Se", "Se", "Pd", "Pd", "Se", "Se", "Se", "Se", "Pd", "Pd", "Se", "Se", "Se", "Se", "Pd", "Pd", "Se", "Se", "Se", "Se", "Pd", "Pd", "Se", "Se", "Se", "Se", "Pd", "Pd", "Se", "Se", "Se", "Se", "Pd", "Pd", "Se", "Se", "Sb", "Sb", "Sb", "Sb", "Sb", "Sb", "Sb", "Sb", "Sb", "Sb", "Sb", "Sb", "Sb", "Sb", "Sb", "Sb", "Sb", "Sb", "Sb", "Sb", "Sb", "Sb", "Sb", "Sb", "Sb", "Sb", "Sb", "Sb", "Sb", "Sb", "Sb", "Sb", "Sb", "Sb", "Sb", "Sb", "Sb", "Sb", "Sb", "Sb", "Sb", "Sb", "Sb", "Sb", "Sb", "Sb", "Sb", "Sb", "Sb", "Sb", "Sb", "Sb", "Sb", "Sb", "Sb", "Sb", "Sb", "Sb", "Sb", "Sb", "Sb", "Sb", "Sb", "Sb", "Sb", "Sb", "Sb", "Sb", "Sb", "Sb", "Sb", "Sb", "Sb", "Sb", "Sb", "Sb", "Sb", "Sb", "Sb", "Sb", "Sb", "Sb", "Sb", "Sb", "Sb", "Sb", "Sb", "Sb", "Sb", "Sb", "Sb", "Sb", "Sb", "Sb", "Sb", "Sb"], "positions_A": [[-9.824, 20.209, 24.562], [-8.153, 23.154, 24.508], [-7.611, 20.892, 23.766], [-4.774, 23.804, 23.368], [-7.078, 24.525, 22.897], [-5.436, 21.508, 22.819], [-9.832, 26.042, 24.626], [-8.197, 28.909, 24.769], [-7.621, 26.73, 23.821], [-4.78, 29.644, 23.77], [-7.062, 30.328, 23.235], [-5.454, 27.45, 22.954], [-4.128, 14.328, 24.544], [-2.529, 17.275, 24.508], [-1.933, 15.042, 23.712], [0.9, 17.945, 23.914], [-1.272, 18.624, 23.013], [0.331, 15.727, 23.043], [-4.14, 20.246, 24.375], [-2.553, 23.148, 24.198], [-1.908, 20.886, 23.611], [0.914, 23.804, 23.757], [-1.215, 24.494, 22.757], [0.409, 21.494, 23.104], [-4.137, 25.979, 24.258], [-2.552, 28.904, 24.462], [-1.921, 26.719, 23.558], [0.887, 29.676, 23.784], [-1.337, 30.328, 22.981], [0.336, 27.455, 23.011], [1.444, 20.169, 24.813], [3.057, 23.133, 24.744], [3.661, 20.88, 24.009], [6.522, 23.805, 23.79], [4.264, 24.46, 23.191], [5.836, 21.551, 23.14], [0.041, -0.141, 19.992], [3.788, 1.862, 19.998], [-0.033, 4.284, 19.936], [-3.808, 6.675, 20.155], [-7.522, 9.138, 20.034], [7.583, 3.756, 20.019], [3.738, 6.131, 19.964], [0.006, 8.573, 19.972], [-3.708, 11.098, 20.062], [7.523, 8.115, 20.071], [3.76, 10.551, 20.062], [0.056, 13.052, 19.995], [-2.449, 13.211, 18.517], [1.304, 15.178, 18.48], [8.81, 5.913, 18.524], [5.019, 8.316, 18.554], [1.273, 10.762, 18.539], [-6.217, 11.276, 18.563], [1.274, 2.026, 18.497], [-2.588, 4.461, 18.564], [-6.27, 6.867, 18.578], [5.088, 3.941, 18.482], [1.251, 6.377, 18.423], [-2.542, 8.801, 18.578], [-1.254, 15.428, 16.208], [-8.776, 11.531, 16.208], [-1.254, 2.274, 16.208], [6.268, 10.556, 16.208], [2.507, 12.992, 16.208], [-5.015, 13.48, 16.208], [2.507, 4.222, 16.208], [-1.254, 6.659, 16.208], [-5.015, 9.095, 16.208], [6.268, 6.171, 16.208], [2.507, 8.607, 16.208], [-1.254, 11.044, 16.208], [-3.761, 11.206, 14.722], [0.0, 13.155, 14.722], [-3.761, 15.591, 14.722], [3.761, 6.334, 14.722], [0.0, 8.77, 14.722], [-7.522, 9.257, 14.722], [0.0, 17.54, 14.722], [7.522, 8.283, 14.722], [3.761, 10.719, 14.722], [-7.522, 13.642, 14.722], [0.0, 4.385, 14.722], [-3.761, 6.821, 14.722], [-2.507, 13.317, 12.328], [1.254, 15.266, 12.328], [8.776, 6.009, 12.328], [5.015, 8.445, 12.328], [1.254, 10.881, 12.328], [-6.268, 11.368, 12.328], [1.254, 2.111, 12.328], [-2.507, 4.547, 12.328], [-6.268, 6.983, 12.328], [5.015, 4.06, 12.328], [1.254, 6.496, 12.328], [-2.507, 8.932, 12.328], [-5.015, 9.095, 10.845], [-1.254, 11.044, 10.845], [-5.015, 13.48, 10.845], [2.507, 4.222, 10.845], [-1.254, 6.659, 10.845], [2.507, 12.992, 10.845], [-1.254, 15.428, 10.845], [6.268, 6.171, 10.845], [2.507, 8.607, 10.845], [-8.776, 11.531, 10.845], [-1.254, 2.274, 10.845], [6.268, 10.556, 10.845], [-3.761, 11.206, 8.489], [0.0, 13.155, 8.489], [-3.761, 15.591, 8.489], [3.761, 6.334, 8.489], [0.0, 8.77, 8.489], [-7.522, 9.257, 8.489], [0.0, 17.54, 8.489], [7.522, 8.283, 8.489], [3.761, 10.719, 8.489], [-7.522, 13.642, 8.489], [0.0, 4.385, 8.489], [-3.761, 6.821, 8.489], [-6.268, 6.983, 7.0], [-2.507, 8.932, 7.0], [-6.268, 11.368, 7.0], [1.254, 2.111, 7.0], [-2.507, 4.547, 7.0], [1.254, 10.881, 7.0], [-2.507, 13.317, 7.0], [5.015, 4.06, 7.0], [1.254, 6.496, 7.0], [1.254, 15.266, 7.0], [8.776, 6.009, 7.0], [5.015, 8.445, 7.0]]}, "structure_after_dft": {"cell_A": [[11.283, 5.847, 0.0], [-11.283, 11.693, 0.0], [0.0, 0.0, 31.813]], "symbols": ["Se", "Se", "Pd", "Pd", "Se", "Se", "Se", "Se", "Pd", "Pd", "Se", "Se", "Se", "Se", "Pd", "Pd", "Se", "Se", "Se", "Se", "Pd", "Pd", "Se", "Se", "Se", "Se", "Pd", "Pd", "Se", "Se", "Se", "Se", "Pd", "Pd", "Se", "Se", "Sb", "Sb", "Sb", "Sb", "Sb", "Sb", "Sb", "Sb", "Sb", "Sb", "Sb", "Sb", "Sb", "Sb", "Sb", "Sb", "Sb", "Sb", "Sb", "Sb", "Sb", "Sb", "Sb", "Sb", "Sb", "Sb", "Sb", "Sb", "Sb", "Sb", "Sb", "Sb", "Sb", "Sb", "Sb", "Sb", "Sb", "Sb", "Sb", "Sb", "Sb", "Sb", "Sb", "Sb", "Sb", "Sb", "Sb", "Sb", "Sb", "Sb", "Sb", "Sb", "Sb", "Sb", "Sb", "Sb", "Sb", "Sb", "Sb", "Sb", "Sb", "Sb", "Sb", "Sb", "Sb", "Sb", "Sb", "Sb", "Sb", "Sb", "Sb", "Sb", "Sb", "Sb", "Sb", "Sb", "Sb", "Sb", "Sb", "Sb", "Sb", "Sb", "Sb", "Sb", "Sb", "Sb", "Sb", "Sb", "Sb", "Sb", "Sb", "Sb", "Sb", "Sb", "Sb", "Sb"], "positions_A": [[-9.848, 20.191, 24.515], [-8.193, 23.134, 24.537], [-7.632, 20.9, 23.763], [-4.789, 23.801, 23.392], [-7.096, 24.525, 22.932], [-5.466, 21.537, 22.809], [-9.866, 26.039, 24.605], [-8.229, 28.9, 24.766], [-7.644, 26.726, 23.837], [-4.799, 29.645, 23.698], [-7.094, 30.318, 23.198], [-5.485, 27.44, 22.964], [-4.118, 14.333, 24.394], [-2.552, 17.247, 24.332], [-1.939, 15.035, 23.53], [0.893, 17.947, 23.857], [-1.246, 18.653, 22.906], [0.356, 15.731, 22.952], [-4.115, 20.217, 24.309], [-2.561, 23.133, 24.154], [-1.909, 20.888, 23.515], [0.89, 23.807, 23.668], [-1.244, 24.516, 22.679], [0.416, 21.502, 22.99], [-4.121, 25.968, 24.255], [-2.581, 28.903, 24.405], [-1.933, 26.729, 23.499], [0.875, 29.676, 23.769], [-1.327, 30.311, 22.893], [0.331, 27.474, 22.962], [1.43, 20.158, 24.765], [3.02, 23.123, 24.666], [3.636, 20.877, 23.95], [6.505, 23.811, 23.668], [4.238, 24.493, 23.124], [5.779, 21.572, 23.03], [0.06, -0.177, 19.92], [3.822, 1.838, 19.922], [-0.033, 4.278, 19.874], [-3.805, 6.668, 20.105], [-7.526, 9.13, 19.996], [7.618, 3.721, 19.99], [3.744, 6.069, 19.891], [0.035, 8.524, 19.91], [-3.682, 11.077, 20.049], [7.542, 8.074, 20.061], [3.764, 10.522, 20.038], [0.09, 13.036, 19.941], [-2.426, 13.175, 18.478], [1.328, 15.155, 18.403], [8.819, 5.886, 18.479], [5.046, 8.279, 18.539], [1.294, 10.724, 18.495], [-6.177, 11.237, 18.518], [1.292, 2.002, 18.454], [-2.604, 4.429, 18.527], [-6.264, 6.843, 18.55], [5.143, 3.908, 18.41], [1.274, 6.347, 18.341], [-2.526, 8.78, 18.535], [-1.254, 15.428, 16.171], [-8.776, 11.531, 16.171], [-1.254, 2.274, 16.171], [6.268, 10.556, 16.171], [2.507, 12.992, 16.171], [-5.015, 13.48, 16.171], [2.507, 4.222, 16.171], [-1.254, 6.659, 16.171], [-5.015, 9.095, 16.171], [6.268, 6.171, 16.171], [2.507, 8.607, 16.171], [-1.254, 11.044, 16.171], [-3.761, 11.206, 14.679], [0.0, 13.155, 14.679], [-3.761, 15.591, 14.679], [3.761, 6.334, 14.679], [0.0, 8.77, 14.679], [-7.522, 9.257, 14.679], [0.0, 17.54, 14.679], [7.522, 8.283, 14.679], [3.761, 10.719, 14.679], [-7.522, 13.642, 14.679], [0.0, 4.385, 14.679], [-3.761, 6.821, 14.679], [-2.507, 13.317, 12.402], [1.254, 15.266, 12.402], [8.776, 6.009, 12.402], [5.015, 8.445, 12.402], [1.254, 10.881, 12.402], [-6.268, 11.368, 12.402], [1.254, 2.111, 12.402], [-2.507, 4.547, 12.402], [-6.268, 6.983, 12.402], [5.015, 4.06, 12.402], [1.254, 6.496, 12.402], [-2.507, 8.932, 12.402], [-5.015, 9.095, 10.915], [-1.254, 11.044, 10.915], [-5.015, 13.48, 10.915], [2.507, 4.222, 10.915], [-1.254, 6.659, 10.915], [2.507, 12.992, 10.915], [-1.254, 15.428, 10.915], [6.268, 6.171, 10.915], [2.507, 8.607, 10.915], [-8.776, 11.531, 10.915], [-1.254, 2.274, 10.915], [6.268, 10.556, 10.915], [-3.761, 11.206, 8.608], [0.0, 13.155, 8.608], [-3.761, 15.591, 8.608], [3.761, 6.334, 8.608], [0.0, 8.77, 8.608], [-7.522, 9.257, 8.608], [0.0, 17.54, 8.608], [7.522, 8.283, 8.608], [3.761, 10.719, 8.608], [-7.522, 13.642, 8.608], [0.0, 4.385, 8.608], [-3.761, 6.821, 8.608], [-6.268, 6.983, 7.109], [-2.507, 8.932, 7.109], [-6.268, 11.368, 7.109], [1.254, 2.111, 7.109], [-2.507, 4.547, 7.109], [1.254, 10.881, 7.109], [-2.507, 13.317, 7.109], [5.015, 4.06, 7.109], [1.254, 6.496, 7.109], [1.254, 15.266, 7.109], [8.776, 6.009, 7.109], [5.015, 8.445, 7.109]]}}], "notes_on_the_results": {"notes": ["in the first cell, the atoms of the sheet's lowest plane differ in height by 0.5 Å, so the barriers are means over unlike places", "in the second cell, the atoms of the sheet's lowest plane differ in height by 0.5 Å, so the barriers are means over unlike places"]}, "run_times": ["starting structure from the learned potential PET-MAD, 2 runs (108 to 132 atoms): 59 to 87 s each on 16 vCPUs (AMD EPYC).", "r²SCAN+rVV10 relaxation in our DFT code, 2 runs (108 to 132 atoms): 837 to 1,329 s each on 60 vCPUs (AMD EPYC).", "r²SCAN+rVV10 single point in our DFT code, 2 runs (108 to 132 atoms): 334 to 485 s each on 60 vCPUs (AMD EPYC).", "r²SCAN+rVV10 single points on the whole and its two parts in our DFT code, 2 runs (108 to 132 atoms): 212 to 376 s each on 60 vCPUs (AMD EPYC)."]}